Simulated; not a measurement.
{"material": "amorphous Hf₀.₇Al₀.₃O₁.₈₅ on 4H-SiC", "family": "amorphous insulators on GaN and silicon carbide", "design": {"channel": "4H-SiC", "host": "Hf", "guest": "Al", "share": 0.3, "nitrogen": 0}, "what": "one cell of amorphous Hf₀.₇Al₀.₃O₁.₈₅", "formula": "Al12Hf28O74", "method": "Quenched from the melt with the learned potential PET-MAD, which also gave the vibrations, and relaxed with its cell in r²SCAN (our DFT code). The gap with vibrations is from one snapshot, so its difference from the gap at rest is noisy. A gap is at Γ. It passes over one filled level for every 20 anions, and up to as many empty ones that are spread over fewer than ten atoms. The optical permittivity is from r²SCAN in VASP.", "check_against_measurements": {"summary": "Barriers for holes were compared with 18 photoemission values from three groups, mostly of simple oxides on GaN. A change of insulator within one group's values was 0.63 eV off, against 1.03 eV for predicting no change, but among the metal oxides alone it was hardly better than predicting no change. Barriers for electrons failed the same check (1.6 eV off, no better than no change), and oxynitrides, the interface's own dipole and the other properties are unchecked.", "properties": {"barrier for holes": {"bar": "missed, with an error in a change of 0.63 eV, where 0.5 was allowed and predicting no change gives 1.03", "least_change_taken_as_resolved": "0.65 eV"}}, "failed": {"barrier for electrons": "an error in a change of 1.63 eV, against a bar of 0.50 and 1.60 for predicting no change"}}, "known_limit": "Against 12 measured cases on GaN and SiC, ten of this method's conduction edges were within about 0.8 eV, as often high as low. MgO's was about 3 eV too low, and that of an oxide of Al and Ti 1.5 eV too high. So a change in the barrier for electrons between insulators was no better than predicting none.", "caveats": ["By our own rule, a cell is partly crystallised if its cations' strongest Bragg peak is over half a perfect crystal's. Glassy ones have 0.15 to 0.4 of it, and some lie between.", "The hybrid's gaps of these glasses can miss those of real films by about 2 eV either way. Silica's is 9.9 eV against a measured 8.9 (Afanas'ev and Stesmans, 2000), and MgO's barriers on GaN are 2.3 eV for holes and 0.1 for electrons, against a measured 1.2 and 2.8 (Supardan and colleagues, 2019)."], "quench_ps": 14.4, "partly_crystallised": false, "density_g_cm3": 7.674, "optical_permittivity_zz": 3.782, "gap_ev": {"r2scan": 4.682, "hse06": 5.761, "dielectric_dependent_pbe0": 6.656, "dielectric_dependent_pbe0_with_vibrations": 6.256}, "cations": {"Al": {"anions_around": 4.583, "median_bond_angstrom": 1.798}, "Hf": {"anions_around": 6.679, "median_bond_angstrom": 2.116}}, "largest_force_left_ev_angstrom": 0.05, "structure_from_learned_potential": {"lattice_angstrom": [[11.215, 0.0, 0.0], [0.0, 11.215, 0.0], [0.0, 0.0, 11.215]], "sites_fractional": [["Al", 0.5991, 0.8543, 0.4771], ["O", 0.2151, 0.6864, 0.0263], ["O", 0.7892, 0.0358, 0.027], ["O", 0.6972, 0.4483, 0.3526], ["O", 0.881, 0.5404, 0.9325], ["O", 0.1523, 0.8997, 0.159], ["Al", 0.5684, 0.0589, 0.3143], ["Al", 0.0585, 0.9465, 0.3018], ["O", 0.009, 0.6465, 0.7351], ["Hf", 0.597, 0.9915, 0.0151], ["O", 0.7888, 0.4524, 0.1294], ["O", 0.3304, 0.1311, 0.5506], ["Hf", 0.3214, 0.1364, 0.9485], ["Hf", 0.8313, 0.7172, 0.7014], ["O", 0.4135, 0.087, 0.3097], ["O", 0.4936, 0.1442, 0.9962], ["O", 0.635, 0.4783, 0.7896], ["Hf", 0.3646, 0.7302, 0.4671], ["O", 0.9615, 0.5968, 0.1377], ["O", 0.4703, 0.8513, 0.5689], ["Hf", 0.531, 0.7601, 0.1882], ["Al", 0.9673, 0.4567, 0.0471], ["O", 0.5478, 0.6937, 0.4302], ["O", 0.4091, 0.2525, 0.8084], ["Al", 0.7252, 0.4355, 0.6669], ["Hf", 0.548, 0.8767, 0.7319], ["O", 0.0791, 0.1778, 0.0136], ["O", 0.2502, 0.2876, 0.3132], ["O", 0.8966, 0.3216, 0.9737], ["O", 0.2926, 0.6516, 0.6219], ["O", 0.7754, 0.0469, 0.3729], ["O", 0.0019, 0.9884, 0.4452], ["O", 0.0309, 0.9744, 0.9191], ["O", 0.4748, 0.5834, 0.2034], ["Hf", 0.2675, 0.2598, 0.6931], ["Hf", 0.7119, 0.6203, 0.4157], ["O", 0.6924, 0.6559, 0.227], ["O", 0.954, 0.7769, 0.5528], ["O", 0.2539, 0.4717, 0.1562], ["Hf", 0.8159, 0.091, 0.1971], ["Hf", 0.5212, 0.606, 0.8746], ["O", 0.0947, 0.9471, 0.6685], ["Hf", 0.7478, 0.2201, 0.4427], ["O", 0.0583, 0.2834, 0.781], ["O", 0.6564, 0.5791, 0.9967], ["O", 0.5865, 0.3678, 0.029], ["Hf", 0.2233, 0.5017, 0.5552], ["Al", 0.1065, 0.0274, 0.0632], ["O", 0.8199, 0.7544, 0.8801], ["O", 0.2085, 0.8125, 0.8022], ["Al", 0.5257, 0.275, 0.9147], ["Hf", 0.3918, 0.2437, 0.4089], ["Hf", 0.135, 0.7631, 0.641], ["Hf", 0.8, 0.6779, 0.0527], ["O", 0.3362, 0.356, 0.5468], ["Hf", 0.8822, 0.4214, 0.2881], ["O", 0.4349, 0.741, 0.7947], ["O", 0.6681, 0.2512, 0.8478], ["Hf", 0.9704, 0.2833, 0.6107], ["Hf", 0.3404, 0.8123, 0.9339], ["Al", 0.1541, 0.9648, 0.8168], ["O", 0.0271, 0.7866, 0.3026], ["Hf", 0.0706, 0.7376, 0.1256], ["O", 0.855, 0.8989, 0.71], ["O", 0.0513, 0.44, 0.5932], ["O", 0.6347, 0.0775, 0.176], ["O", 0.8771, 0.1199, 0.8162], ["O", 0.5752, 0.9042, 0.332], ["O", 0.362, 0.7955, 0.2933], ["O", 0.8649, 0.3994, 0.7364], ["O", 0.8478, 0.1325, 0.5805], ["O", 0.1203, 0.6386, 0.4881], ["O", 0.4578, 0.9472, 0.8775], ["O", 0.3818, 0.517, 0.9177], ["O", 0.4498, 0.9194, 0.1107], ["O", 0.1054, 0.4741, 0.9597], ["Hf", 0.725, 0.1302, 0.7263], ["O", 0.4716, 0.3731, 0.2843], ["O", 0.2365, 0.8528, 0.5162], ["Hf", 0.854, 0.9451, 0.5313], ["Hf", 0.1793, 0.0306, 0.5278], ["O", 0.6727, 0.9883, 0.8373], ["O", 0.4676, 0.7158, 0.0187], ["O", 0.2399, 0.9683, 0.9632], ["O", 0.9889, 0.0402, 0.1921], ["O", 0.6695, 0.8272, 0.0729], ["O", 0.6922, 0.2929, 0.606], ["O", 0.0197, 0.3727, 0.1807], ["O", 0.2298, 0.1052, 0.7888], ["O", 0.7994, 0.2529, 0.2613], ["O", 0.5767, 0.1862, 0.4116], ["O", 0.194, 0.0143, 0.3502], ["Al", 0.9938, 0.6922, 0.4232], ["Hf", 0.7433, 0.4143, 0.9326], ["O", 0.2473, 0.1087, 0.1294], ["O", 0.657, 0.9853, 0.6001], ["O", 0.7557, 0.5698, 0.5888], ["O", 0.897, 0.3304, 0.4483], ["Hf", 0.1848, 0.289, 0.1479], ["O", 0.2187, 0.4386, 0.7321], ["Hf", 0.0397, 0.4749, 0.7859], ["Al", 0.2531, 0.5246, 0.0056], ["Hf", 0.8603, 0.9314, 0.8987], ["Al", 0.9791, 0.212, 0.8985], ["O", 0.8917, 0.585, 0.3748], ["O", 0.7492, 0.7997, 0.4798], ["O", 0.6518, 0.7371, 0.7311], ["O", 0.2878, 0.3, 0.005], ["Al", 0.3622, 0.4896, 0.2683], ["O", 0.1163, 0.1968, 0.5747], ["O", 0.325, 0.5572, 0.4042], ["Hf", 0.6072, 0.4635, 0.1866], ["Hf", 0.3178, 0.9636, 0.2283], ["O", 0.9299, 0.8159, 0.0583]]}, "structure_after_r2scan": {"lattice_angstrom": [[11.322, 0.069, 0.144], [0.069, 11.177, -0.091], [0.144, -0.091, 11.127]], "sites_fractional": [["Al", 0.5998, 0.8605, 0.4822], ["O", 0.2146, 0.6826, 0.0195], ["O", 0.7897, 0.0353, 0.0284], ["O", 0.6964, 0.4492, 0.3549], ["O", 0.8849, 0.5361, 0.9291], ["O", 0.1545, 0.8983, 0.1577], ["Al", 0.5623, 0.0586, 0.3146], ["Al", 0.0605, 0.9468, 0.3021], ["O", 0.0063, 0.6465, 0.7332], ["Hf", 0.5995, 0.9951, 0.0204], ["O", 0.792, 0.4517, 0.1304], ["O", 0.3303, 0.1316, 0.5488], ["Hf", 0.33, 0.1262, 0.9439], ["Hf", 0.8292, 0.7166, 0.7004], ["O", 0.4105, 0.0877, 0.3095], ["O", 0.4977, 0.1469, 0.9969], ["O", 0.6377, 0.4794, 0.7921], ["Hf", 0.3672, 0.7296, 0.4683], ["O", 0.961, 0.6006, 0.1323], ["O", 0.4695, 0.8521, 0.5739], ["Hf", 0.5324, 0.7615, 0.1893], ["Al", 0.9662, 0.4545, 0.0486], ["O", 0.5477, 0.6938, 0.432], ["O", 0.4141, 0.2464, 0.8042], ["Al", 0.7253, 0.435, 0.6661], ["Hf", 0.5457, 0.8781, 0.7363], ["O", 0.0813, 0.181, 0.0158], ["O", 0.2535, 0.2924, 0.3091], ["O", 0.8967, 0.319, 0.9751], ["O", 0.2854, 0.6513, 0.6204], ["O", 0.7797, 0.0429, 0.3754], ["O", 0.0035, 0.9881, 0.4477], ["O", 0.0297, 0.982, 0.9198], ["O", 0.4757, 0.5856, 0.2013], ["Hf", 0.272, 0.2587, 0.6931], ["Hf", 0.7111, 0.6223, 0.4173], ["O", 0.6915, 0.6569, 0.2286], ["O", 0.9519, 0.7763, 0.55], ["O", 0.257, 0.473, 0.1519], ["Hf", 0.8169, 0.0869, 0.2001], ["Hf", 0.5268, 0.6104, 0.8759], ["O", 0.0912, 0.9484, 0.6693], ["Hf", 0.745, 0.2178, 0.446], ["O", 0.0538, 0.2815, 0.7809], ["O", 0.6604, 0.5807, 0.9989], ["O", 0.587, 0.3707, 0.0311], ["Hf", 0.2204, 0.5, 0.5542], ["Al", 0.108, 0.0301, 0.0641], ["O", 0.824, 0.753, 0.8792], ["O", 0.2036, 0.8115, 0.799], ["Al", 0.5217, 0.2802, 0.9172], ["Hf", 0.3927, 0.2487, 0.4043], ["Hf", 0.1298, 0.7624, 0.6382], ["Hf", 0.8015, 0.6793, 0.052], ["O", 0.3379, 0.3571, 0.5466], ["Hf", 0.8801, 0.4172, 0.2914], ["O", 0.4327, 0.7392, 0.792], ["O", 0.6663, 0.2532, 0.85], ["Hf", 0.971, 0.2811, 0.6101], ["Hf", 0.3334, 0.8069, 0.929], ["Al", 0.1529, 0.9657, 0.8152], ["O", 0.0263, 0.7867, 0.3003], ["Hf", 0.0684, 0.7388, 0.1207], ["O", 0.8508, 0.8993, 0.7097], ["O", 0.0491, 0.438, 0.5943], ["O", 0.6365, 0.0802, 0.1799], ["O", 0.8744, 0.1189, 0.8192], ["O", 0.5776, 0.9054, 0.3354], ["O", 0.366, 0.7984, 0.2948], ["O", 0.8608, 0.3955, 0.7358], ["O", 0.8456, 0.1318, 0.5833], ["O", 0.1165, 0.6345, 0.4846], ["O", 0.4491, 0.9515, 0.8787], ["O", 0.3884, 0.5171, 0.9147], ["O", 0.4569, 0.926, 0.1167], ["O", 0.1069, 0.4686, 0.9603], ["Hf", 0.7243, 0.1289, 0.7316], ["O", 0.4734, 0.3759, 0.2831], ["O", 0.2362, 0.8512, 0.5146], ["Hf", 0.8544, 0.9444, 0.5302], ["Hf", 0.1812, 0.0307, 0.5292], ["O", 0.6703, 0.9877, 0.8405], ["O", 0.4667, 0.7225, 0.018], ["O", 0.2367, 0.966, 0.9608], ["O", 0.9908, 0.0402, 0.1932], ["O", 0.6717, 0.8274, 0.0737], ["O", 0.6875, 0.2933, 0.607], ["O", 0.0208, 0.3753, 0.1825], ["O", 0.2324, 0.1027, 0.7859], ["O", 0.7992, 0.2499, 0.2624], ["O", 0.5756, 0.186, 0.4111], ["O", 0.1928, 0.0163, 0.3505], ["Al", 0.9933, 0.6894, 0.4193], ["Hf", 0.7455, 0.4115, 0.9326], ["O", 0.2492, 0.1083, 0.1268], ["O", 0.6535, 0.9843, 0.601], ["O", 0.7556, 0.5701, 0.5902], ["O", 0.8927, 0.3278, 0.4507], ["Hf", 0.1877, 0.2918, 0.1431], ["O", 0.2147, 0.4378, 0.7315], ["Hf", 0.0335, 0.4741, 0.7882], ["Al", 0.2548, 0.5196, 0.9987], ["Hf", 0.8625, 0.9317, 0.8981], ["Al", 0.9805, 0.2068, 0.9001], ["O", 0.8902, 0.5851, 0.3721], ["O", 0.7473, 0.7992, 0.4829], ["O", 0.6501, 0.7368, 0.7424], ["O", 0.296, 0.2959, 0.0005], ["Al", 0.3633, 0.491, 0.2636], ["O", 0.1188, 0.1979, 0.5736], ["O", 0.3254, 0.558, 0.4027], ["Hf", 0.6101, 0.4668, 0.188], ["Hf", 0.3169, 0.964, 0.2274], ["O", 0.9306, 0.8191, 0.0558]]}, "run_times": ["r²SCAN and HSE06 on the channel's crystal in our DFT code (8 atoms): 8 s on 16 vCPUs (Intel Xeon).", "melt, quench and vibrations of the glass with PET-MAD, 6 runs (114 atoms): 2,317 to 2,909 s each on 4 vCPUs (AMD EPYC).", "r²SCAN relaxation of the glass in our DFT code, 6 runs (114 atoms): 196 to 564 s each on 16 vCPUs (AMD EPYC, Intel Xeon).", "levels of the glass in our DFT code, once with HSE06 and twice with dielectric-dependent PBE0, 6 runs (114 atoms): 466 to 752 s each on 16 vCPUs (AMD EPYC).", "melt and quench of the insulator on the channel with PET-MAD, 10 runs (277 atoms): 1,115 to 5,587 s each on 16 vCPUs (AMD EPYC, Intel Xeon).", "r²SCAN relaxation of the stack in our DFT code, 10 runs (373 atoms): 176 to 544 s each on 16 vCPUs (AMD EPYC, Intel Xeon)."]}